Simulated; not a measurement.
{"formula": "TiGeO3", "space_group": "R-3", "property": "band gap", "method": {"name": "HSE06, without phonons or spin–orbit coupling, but for the values that name the coupling", "program": "dft", "known_error": "In our tests on 31 oxides and halides of Zn, Cd, Ga, In, Ge, Sn or Sb, HSE06's gap was nearly always narrower than the measured one, by 0.55 eV on average."}, "notes": ["HSE06's band edges were sought on its k-mesh, at points where the ground state's bands lie at or near their edges, and where its own levels pointed to a narrower gap. So a place that symmetry doesn't fix is usually taken from those bands, and is only rough.", "Coordinates of k are in the reciprocal axes of the conventional cell."], "values": {"band_gap_eV": 1.84, "gap_type": "indirect", "valence_top_at": "Γ", "conduction_bottom_at": "near k = (0.5, −0.07, 0.07)", "least_direct_gap_eV": 2.3, "least_direct_gap_at": "Γ", "band_gap_with_spin_orbit_eV": 1.84}, "structure": {"cell": {"a": 4.975, "c": 19.351}, "sites": [["Ti", "6c", 0, 0, 0.1708], ["Ge", "6c", 0, 0, 0.3949], ["O", "18f", 0.0019, 0.34, 0.5547]], "relaxed_in": "r²SCAN+U+rVV10 (U = 1.4 eV on Ti)", "starting_structure": "a calculated one from the Materials Project"}, "ground_state": {"method": "r²SCAN+U+rVV10", "program": "dft", "energy_above_hull_meV_per_atom": 119, "band_gap_eV": 1.27, "magnetic_order": "none"}, "notes_on_the_results": {"notes": ["Spin–orbit coupling doesn't change the gap in r²SCAN on this structure, and so is taken not to change HSE06's."]}, "run_times": {"this_property": ["HSE06 single point with band energies (10 atoms, 128 k-points, bands at 1 k-point): 43 s on 16 vCPUs (Intel Xeon).", "r²SCAN single point (10 atoms, 81 k-points): 4 s on 4 vCPUs (Intel Xeon 6975P-C).", "r²SCAN single point (10 atoms, 320 k-points): 5 s on 16 vCPUs (AMD EPYC).", "r²SCAN single point with band energies, 2 runs (10 atoms, 81 k-points): 6 s (bands at 26 k-points) and 33 s (bands at 99 k-points) on 4 vCPUs.", "r²SCAN+SOC single point with band energies (10 atoms, 81 k-points, with a search for the band edges over many further k-points): 9 s on 16 vCPUs (AMD EPYC).", "Together these used 18 vCPU-minutes.", "Of these, the runs added for a hybrid functional (methods run: HSE06) used 11 vCPU-minutes.", "Of these, the runs added for a study of the band edges with spin–orbit coupling (methods run: r²SCAN, r²SCAN+SOC) used 6.6 vCPU-minutes.", "A calculation may also rest on runs that weren't added for it."]}}